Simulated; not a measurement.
{"formula": "Mg3VBr8", "space_group": "R-3m", "property": "effective masses", "method": {"name": "r²SCAN+U+rVV10 without spin–orbit coupling or phonons, as the bare bands' conductivity masses, averaged over each edge's carriers at 300 K", "program": "The DFT code and BoltzTraP2 26.3.1"}, "notes": ["A carrier's mass is the harmonic mean over directions.", "The distance to the next band is the least at one k-point, among the states within 0.1 eV of the edge.", "The masses are averaged over magnetic domains.", "The moments are held in their order, which a real crystal may have lost at 300 K. Another order, even of nearly the same energy, can halve or double a heavy mass.", "These masses can depend strongly on the U, and with the same U two codes differed by a quarter in one of our tests. Real carriers in such a crystal may hop as small polarons, which are left out.", "The remaining notes are on the crystal's structure and ground state.", "In our tests on five chlorides and bromides, the gap in r²SCAN with a U was up to 1.5 eV too narrow.", "r²SCAN+U+rVV10 can choose the wrong magnetic order, or give one to a crystal that really has none."], "caution": "Some of these results are doubtful; see the notes after them.", "structure": {"cell": {"a": 7.638, "c": 18.792}, "sites": [["Mg", "9d", 0.5, 0, 0.5], ["V", "3b", 0, 0, 0.5], ["Br", "6c", 0, 0, 0.2465], ["Br", "18h", 0.1658, 0.8342, 0.5796]], "relaxed_in": "r²SCAN+U+rVV10 (U = 1 eV on V)", "starting_structure": "a calculated one from the Alexandria database"}, "values": {"electron_mass_mₑ": 2.1, "electron_masses_by_direction_mₑ": {"in the ab plane": 2.0, "along c": 2.6}, "electron_density_of_states_mass_mₑ": 2.2, "effective_density_of_conduction_states_at_300_K_per_cm3": 8.4e+19, "distance_to_the_next_conduction_band_of_its_spin_eV": 0.13, "hole_mass_mₑ": 12, "hole_masses_by_direction_mₑ": {"in the ab plane": 10, "along c": 17}, "hole_density_of_states_mass_mₑ": 7.9, "effective_density_of_valence_states_at_300_K_per_cm3": 5.6e+20, "distance_to_the_next_valence_band_of_its_spin_eV": 0.01}, "ground_state": {"method": "r²SCAN+U+rVV10", "program": "dft", "energy_above_hull_meV_per_atom": 0, "magnetic_order": "antiferromagnetic"}, "notes_on_the_results": {"notes": ["The magnetic cell is twice as large as the crystal's primitive cell. That folds the bands, so the next band can be the same one, brought from another wavevector.", "The remaining notes are on the crystal's structure and ground state.", "The spins lie 7.6 Å or more apart and hardly couple, so they would be paramagnetic at all but the lowest temperatures."], "on_the_method": {"known_error": "We have no test on magnets or on bands as narrow as its holes', whose masses depend strongly on the functional and the U, and whose real carriers often hop as small polarons."}}, "run_times": {"this_property": ["r²SCAN+U+rVV10 single point with band energies, 6 runs (24 atoms, 64 k-points, spin-polarised): from 20 s (bands at 1 k-point) to 1.9 min (bands at 320 k-points) on 16 vCPUs (AMD EPYC), summing to 6.7 min.", "BoltzTraP2, band interpolation and Boltzmann transport (24 atoms, 10 bands, 418 irreducible k-points): 4 s on 4 vCPUs (AMD EPYC).", "Together these used 1.8 vCPU-hours."]}}